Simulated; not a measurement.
{"formula": "Ta2O5", "space_group": "Cm", "property": "lattice thermal conductivity", "of": {"temperature_K": 300}, "method": {"name": "the phonons' Boltzmann equation with three-phonon, four-phonon and isotope scattering, and wave-like tunnelling between branches, on forces from r²SCAN", "program": "The DFT code, phono3py 4.13 and FourPhonon 1.3, with our own scripts for the force constants", "known_error": "In our test of r²SCAN near 300 K on 44 crystals that are bonded in three dimensions, it lay typically 13% above single crystals' measured values and 50% above polycrystals', and one in ten was off by a factor of 2."}, "notes": ["The conductivity is a mean over directions, for the perfect lattice as it is at 0 K, whether or not that survives to this temperature.", "The force constants were fitted to the forces in 142 randomly displaced supercells, with Born charges found by perturbation theory with r²SCAN.", "The strongest bonds set the cubic forces' share, which says little of a loosely held atom.", "The carriers' medians are weighted by the heat that each mode carries, and that of the free path needn't be the product of the other two. These medians follow whichever modes still carry the heat, so more scattering can raise them.", "Branches are counted from the lowest at each wavevector.", "The phonons' mesh has 294 wavevectors, and a listed mode's share of the heat is that of all its equivalent wavevectors together. The modes nearest Γ also stand for the longer waves that the mesh misses, so their shares, and those of the lowest frequencies, depend on the mesh.", "Tunnelling between branches is in the conductivity, and is left out of the shares of the heat and of the medians.", "An element's sites are numbered in the order in which the structure lists them.", "Wavevectors q are in the reciprocal axes of the conventional cell.", "The values leave out spin–orbit coupling.", "The remaining notes are on the crystal's structure and ground state.", "In a wide-gap oxide of Ti, V, Nb, Ta, Mo or W, the gap in r²SCAN is typically 0 to 15% below the measured edge of absorption, by our tests."], "caution": "The crystal's structure or ground state is in some doubt; see the notes after the results.", "structure": {"cell": {"a": 12.646, "b": 6.989, "c": 7.149, "beta": 121.84}, "sites": [["Ta", "2a", 0, 0, 0], ["Ta", "2a", 0.0483, 0, 0.5536], ["Ta", "2a", 0.4796, 0, 0.4523], ["Ta", "2a", 0.5438, 0, 0.0457], ["Ta", "4b", 0.2739, 0.2641, 0.0405], ["O", "2a", 0.0739, 0, 0.3191], ["O", "2a", 0.3158, 0, 0.161], ["O", "2a", 0.5091, 0, 0.7393], ["O", "2a", 0.5946, 0, 0.3662], ["O", "2a", 0.7285, 0, 0.1449], ["O", "2a", 0.8262, 0, 0.9457], ["O", "2a", 0.9562, 0, 0.7042], ["O", "4b", 0.1249, 0.208, 0.0603], ["O", "4b", 0.165, 0.1949, 0.737], ["O", "4b", 0.4238, 0.2005, 0.9943], ["O", "4b", 0.4255, 0.269, 0.3751]], "relaxed_in": "r²SCAN", "starting_structure": "a calculated one from the Materials Project"}, "values": {"conductivity_W_per_m_K": 2.4, "conductivity_by_axis_W_per_m_K": {"a": 2.5, "b": 1.8, "c": 3.3}, "principal_conductivities_W_per_m_K": [1.8, 2.1, 3.4], "isotopically_pure_conductivity_W_per_m_K": 2.4, "conductivity_in_100_nm_grains_W_per_m_K": 2.0, "conductivity_by_axis_within_one_100_nm_grain_W_per_m_K": {"a": 2.1, "b": 1.6, "c": 2.7}, "frequency_below_which_heat_is_carried_in_100_nm_grains_cm-1": {"50%": 66, "90%": 339}, "percent_of_heat_by_the_lowest_three_branches_in_100_nm_grains": 54, "lattice_thermal_diffusivity_mm2_per_s": 1.0, "isochoric_heat_capacity_MJ_per_m3_K": 2.38, "heat_carriers": {"median_free_path_nm": 18, "median_speed_km_per_s": 2.5, "median_lifetime_ps": 6.6, "percent_of_heat_capacity_that_carries_half_the_heat": 0.72}, "frequency_below_which_heat_is_carried_cm-1": {"50%": 56, "90%": 257}, "percent_of_heat_by_frequency_cm-1": {"0 to 50": 38, "50 to 100": 39, "100 to 150": 8, "150 to 200": 3, "200 to 250": 2, "250 to 300": 2, "300 to 350": 1, "350 to 400": 2, "400 to 450": 1, "450 to 500": 0, "over 500": 5}, "percent_of_heat_by_branch": {"1": 15, "2": 25, "3": 22, "4": 7, "5": 5, "6": 3, "7 to 63": 23}, "modes_that_carry_the_most_heat": [{"branch": 3, "at": "q = (1/3, 0, −1/7)", "equivalent_wavevectors": 2, "frequency_cm-1": 56, "speed_km_per_s": 5.8, "lifetime_ps": 14, "percent_of_heat": 5.4}, {"branch": 3, "at": "q = (0, 0, 1/7)", "equivalent_wavevectors": 2, "frequency_cm-1": 46, "speed_km_per_s": 5.6, "lifetime_ps": 17, "percent_of_heat": 5.3}, {"branch": 2, "at": "q = (0, 0, 1/7)", "equivalent_wavevectors": 2, "frequency_cm-1": 22, "speed_km_per_s": 2.6, "lifetime_ps": 44, "percent_of_heat": 3.0}, {"branch": 1, "at": "q = (1/3, 1/7, −1/7)", "equivalent_wavevectors": 4, "frequency_cm-1": 32, "speed_km_per_s": 2.6, "lifetime_ps": 22, "percent_of_heat": 2.6}, {"branch": 3, "at": "q = (1/3, 0, 0)", "equivalent_wavevectors": 2, "frequency_cm-1": 52, "speed_km_per_s": 4.5, "lifetime_ps": 11, "percent_of_heat": 2.4}, {"branch": 1, "at": "q = (0, 0, 1/7)", "equivalent_wavevectors": 2, "frequency_cm-1": 22, "speed_km_per_s": 2.3, "lifetime_ps": 39, "percent_of_heat": 2.1}, {"branch": 3, "at": "q = (0, 1/7, 1/7)", "equivalent_wavevectors": 4, "frequency_cm-1": 52, "speed_km_per_s": 4.2, "lifetime_ps": 7.2, "percent_of_heat": 2.1}, {"branch": 2, "at": "q = (1/3, 0, −1/7)", "equivalent_wavevectors": 2, "frequency_cm-1": 28, "speed_km_per_s": 2.4, "lifetime_ps": 26, "percent_of_heat": 1.8}], "heat_capacity_weighted_anharmonic_linewidth_percent_of_frequency": 3.2, "cubic_forces_at_classical_thermal_displacements_percent_of_harmonic": 13, "four_phonon_percent_of_heat_carrying_phonons_scattering": 9, "tunnelling_percent_of_conductivity": 23}, "measured": ["Measured on Ta2O5 (phase not stated): thermal conductivity 0.2 W/(m K) (thin film coating, photothermal displacement).", "Measured on Ta2O5 (phase not stated): thermal conductivity 0.12 W/(m K) (cross-plane, 0.5-2.0 um sputtered film on silicon)."], "ground_state": {"method": "r²SCAN", "program": "dft", "energy_above_hull_meV_per_atom": 56, "magnetic_order": "none"}, "notes_on_the_results": {"notes": ["The direction of the lowest principal value lies along b.", "The conductivity would be 9% higher without four-phonon scattering, and unchanged in the relaxation-time approximation.", "Our own correction for the longest sound waves, which phono3py's mesh samples poorly, gives 13% of the conductivity.", "The grains' walls are taken to scatter every phonon. The conductivity in grains includes 0.55 W/(m K) of tunnelling, which was calculated again with the walls' scattering added to the modes' widths. The values by axis within one grain include tunnelling.", "Tunnelling isn't calculated again for the mean values without four-phonon scattering and with one isotope of each element, but is held at 0.55 W/(m K).", "By the fitted force constants, the lowest optical mode at Γ is 71 cm⁻¹, with 92% of its kinetic energy on Ta (38% on Ta2 and 27% on Ta5); and the lowest mode of the waves that double the cell, at q = (1, 0, 1/2), is 34 cm⁻¹, with 84% of its kinetic energy on Ta (37% on Ta5 and 29% on Ta2) and 16% on O. Under 40 cm⁻¹ the fit can be off by tens of cm⁻¹, and can hide a weak instability. A mode can be low because its atoms are heavy, so these shares needn't show which atom is held most loosely.", "A separate calculation of its harmonic spectrum, by frozen waves, found no imaginary mode at its own wavevectors.", "The remaining notes are on the crystal's structure and ground state.", "The crystal lies 56 meV per atom above another structure of this formula, one built by analogy with a form of Nb₂O₅, in space group C2/c.", "Another structure of this formula, one from the Materials Project in space group C2/m, lies 42 meV per atom below the crystal."]}, "run_times": {"this_property": ["Drawing of randomly displaced supercells: 4 s on 4 vCPUs (AMD EPYC).", "r²SCAN single point, 96 runs: from 8 s (105 atoms, 2 k-points) to 61 s (84 atoms, 4 k-points) on 16 vCPUs (AMD EPYC), summing to 26 min.", "r²SCAN single point, 50 runs: from 21 s (63 atoms, 4 k-points) to 34 s (84 atoms, 2 k-points) on 4 vCPUs (AMD EPYC), summing to 21 min.", "r²SCAN DFPT permittivity and Born charges with their ground state (21 atoms, 48 k-points, further k-points of its own for the field's response): 20 s on 16 vCPUs (AMD EPYC).", "phono3py and FourPhonon, phonon Boltzmann transport with three-phonon scattering and randomly sampled four-phonon processes, after a fit of force constants to given forces (21 atoms, 294 three-phonon q-points): 29 min on 16 vCPUs (AMD EPYC).", "Together these used 16 vCPU-hours."]}}